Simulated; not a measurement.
{"formula": "KNa5Bi2", "space_group": "P3m1", "property": "band gap", "method": {"name": "HSE06, without phonons or spin–orbit coupling, but for the values that name the coupling", "program": "dft", "known_error": "In our tests on 27 semiconductors to which it gave under 1 eV, HSE06 missed the measured gap by 0.2 eV on average."}, "notes": ["The change that spin–orbit coupling makes to the gap is from HSE06 made self-consistent with it.", "In our tests on 16 gaps under 4 eV, HSE06 with the coupling was 0.2 eV narrower than measured on average, and it can be 1 eV narrower in an ionic crystal."], "caution": "Some of these results are doubtful; see the notes after them.", "structure": {"cell": {"a": 5.465, "c": 10.056}, "sites": [["K", "1a", 0, 0, 0], ["Na", "1a", 0, 0, 0.3355], ["Na", "1b", "1/3", "2/3", 0.4924], ["Na", "1b", "1/3", "2/3", 0.8181], ["Na", "1c", "2/3", "1/3", 0.1989], ["Na", "1c", "2/3", "1/3", 0.6474], ["Bi", "1a", 0, 0, 0.6526], ["Bi", "1b", "1/3", "2/3", 0.1748]], "relaxed_in": "r²SCAN+rVV10", "starting_structure": "a calculated one from the Open Quantum Materials Database"}, "values": {"band_gap_eV": 0.26, "gap_type": "indirect, but nearly direct", "valence_top_at": "A", "conduction_bottom_at": "Γ", "least_direct_gap_eV": 0.27, "least_direct_gap_at": "Γ", "band_gap_with_spin_orbit_eV": 0.0}, "ground_state": {"method": "r²SCAN+rVV10", "program": "dft", "energy_above_hull_meV_per_atom": 22, "band_gap_eV": 0.25, "band_gap_with_spin_orbit_eV": 0.0, "magnetic_order": "none"}, "notes_on_the_results": {"notes": ["With the coupling, any gap is under 0.05 eV."]}, "run_times": {"this_property": ["HSE06 single point with band energies, 6 runs (8 atoms): from 13 s (36 k-points, bands at 3 k-points) to 71 s (75 k-points, bands at 4 k-points) on 16 vCPUs, summing to 3.6 min.", "HSE06+SOC single point with band energies (8 atoms, 36 k-points, bands at 1 k-point): 3.7 min on 16 vCPUs (Intel Xeon).", "Together these used 1.9 vCPU-hours."]}}